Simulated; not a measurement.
{"formula": "Cs2CdPdCl6", "space_group": "I4/mmm", "property": "relaxed structure and formation energy", "method": {"name": "r²SCAN+rVV10", "program": "dft"}, "notes": ["A learned potential took the relaxation's first steps, and DFT finished it. No distortion of lower symmetry was looked for, except any that an order of spins or orbitals brings, so the crystal may be unstable against one.", "The hull is built from a list of measured and predicted phases of these elements, in the same method. Most of those were relaxed by a learned potential and then loosely by DFT, which in a few left the potential's cell as it was.", "In our tests the cohesive energies of 22 transition metals missed by 0.4 eV per atom on average, and a compound carries its elements' errors in proportion.", "A label such as Cl1 counts that element's sites, in the structure's order.", "Our list of phases has no other structure of this formula, so none was compared."], "caution": "Some of these results are doubtful; see the notes after them.", "structure": {"cell": {"a": 7.165, "c": 10.937}, "sites": [["Cs", "4d", 0, 0.5, 0.25], ["Cd", "2a", 0, 0, 0], ["Pd", "2b", 0, 0, 0.5], ["Cl", "4e", 0, 0, 0.2213], ["Cl", "8h", 0.27, 0.27, 0]], "relaxed_in": "r²SCAN+rVV10", "before_relaxation": {"source": "a calculated one from the Open Quantum Materials Database", "space_group": "I4/mmm", "cell": {"a": 7.345, "c": 11.066}, "sites": [["Cs", "4d", 0, 0.5, 0.25], ["Cd", "2a", 0, 0, 0], ["Pd", "2b", 0, 0, 0.5], ["Cl", "4e", 0, 0, 0.2181], ["Cl", "8h", 0.2738, 0.2738, 0]]}}, "values": {"formation_energy_eV_per_atom": -1.615, "energy_above_hull_meV_per_atom": 37, "cohesive_energy_eV_per_atom": 3.13, "band_gap_eV": 0.73, "gap_is_direct": false, "least_direct_gap_eV": 1.05, "density_g_per_cm3": 4.12, "volume_Å3_per_atom": 28.08, "magnetic_order": "none", "dimensions_of_bonding": 3, "is_polar": false, "nearest_neighbours_Å": {"Pd–Cl": 2.33, "Cd–Cl": 2.42, "Cs–Cl": 3.6}, "neighbours": {"Cs": "12 Cl (4 at 3.60 and 8 at 3.73 Å) [CsCl₁₂ cuboctahedron]", "Cd": "6 Cl (2 at 2.42 and 4 at 2.74 Å, the nearest two 180° apart) [CdCl₆ octahedron, uneven bonds]", "Pd": "6 Cl (4 at 2.33 and 2 at 3.05 Å) [PdCl₄ square]", "Cl1": "1 Cd at 2.42 Å, 1 Pd at 3.05 Å (Cd–Cl–Pd 180°) and 4 Cs at 3.60 Å", "Cl2": "1 Pd at 2.33 Å, 1 Cd at 2.74 Å (Pd–Cl–Cd 180°) and 4 Cs at 3.73 Å"}, "lowest_mixture_of_other_formulas": [{"formula": "CsCdCl3", "space_group": "P6_3/mmc", "share_of_atoms": 0.5, "formation_energy_eV_per_atom": -1.864, "structure_is_from": "the Materials Project"}, {"formula": "CsPdCl3", "space_group": "Pm-3m", "share_of_atoms": 0.5, "formation_energy_eV_per_atom": -1.44, "structure_is_from": "the Materials Project"}], "energy_above_that_mixture_meV_per_atom": 37}, "notes_on_the_results": {"notes": ["Through its 6 Cl, Cd shares corners with 6 Pd. Through its 6 Cl, Pd shares corners with 6 Cd. That count leaves out Cs.", "The formation energy is relative to bcc Cs, hcp Cd, fcc Pd (ferromagnetic in r²SCAN+rVV10, unlike the real metal; the moments lower that metal by about 10 meV per Pd atom) and Cl₂ molecules.", "No moments survive from a start with parallel spins.", "The band gap is indirect, from Γ to the zone-boundary point k = (0.5, 0.5, 0.5). The least direct gap lies at the zone-boundary point k = (0.5, 0.5, 0.5). Here k is in the reciprocal axes of the conventional cell.", "In our tests on compounds of Rh, Ir, Pd, Pt or Au with oxygen or a halogen, so narrow a gap in r²SCAN+rVV10 was typically 45 to 65% narrower than HSE06's, which may itself be too wide."], "on_the_method": {"known_error": "On compounds with a large volume per atom in our tests, it missed measured formation enthalpies by 0.06 eV per atom and volumes by 1.7% on average. Its competing phases and elements may have used any of our builds. Put on one zero, their energies agreed within 0.13 meV per atom in nine of ten, but about one magnetic run in fifty ended in another state."}}, "run_times": {"relaxation_and_ground_state": ["The learned potential PET-MAD, first guess at the structure, which DFT may not use (10 atoms): 9 s on 4 vCPUs (AMD EPYC).", "r²SCAN+rVV10 single point, 2 runs (10 atoms): 14 s (32 k-points, spin-polarised) and 18 s (128 k-points) on 4 vCPUs (Intel Xeon).", "r²SCAN+rVV10 relaxation (10 atoms, 75 k-points, 5 steps): 27 s on 4 vCPUs (Intel Xeon).", "r²SCAN+rVV10 single point with band energies (10 atoms, 75 k-points, bands at 61 k-points): 8 s on 16 vCPUs (Intel Xeon).", "r²SCAN+rVV10 single point with band energies (10 atoms, 75 k-points, bands at 19 k-points): 21 s on 4 vCPUs (Intel Xeon).", "Together these used 8.1 vCPU-minutes."]}}